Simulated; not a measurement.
{"formula": "TaNbPt2Ga2", "space_group": "Pm", "property": "effective masses", "method": {"name": "r²SCAN without spin–orbit coupling or phonons, as the bare bands' conductivity masses, averaged over each edge's carriers at 300 K", "program": "The DFT code and BoltzTraP2 26.3.1", "known_error": "In our tests against HSE06 with spin–orbit coupling, r²SCAN's mean masses were 8% off for the electrons of 12 semiconductors and 13% off for the holes of nine, which were mostly too light."}, "notes": ["A carrier's mass is the harmonic mean over directions.", "The distance to the next band is the least at one k-point, among the states within 0.1 eV of the edge.", "Spin–orbit coupling on its heavy atoms can change the masses markedly.", "Coordinates of k are in the reciprocal axes of the conventional cell.", "The remaining notes are on the crystal's structure and ground state.", "In an intermetallic compound, boride, carbide or silicide of a transition metal, the gap in r²SCAN can be too wide as well as too narrow.", "With spin–orbit coupling a gap in r²SCAN is usually too narrow, so it needn't be nearer the real one than the gap without."], "caution": "The crystal's structure or ground state is in some doubt; see the notes after the results.", "structure": {"cell": {"a": 8.517, "b": 4.259, "c": 12.776, "beta": 109.47}, "sites": [["Ta", "1a", 0, 0, 0], ["Ta", "1a", 0.2501, 0, 0.5001], ["Ta", "1a", 0.5, 0, 1], ["Ta", "1b", 0.125, 0.5, 0.75], ["Nb", "1a", 0.7499, 0, 0.5], ["Nb", "1b", 0.3751, 0.5, 0.25], ["Nb", "1b", 0.625, 0.5, 0.75], ["Nb", "1b", 0.875, 0.5, 0.25], ["Pt", "1a", 0.1876, 0, 0.875], ["Pt", "1a", 0.4369, 0, 0.3754], ["Pt", "1a", 0.6878, 0, 0.8757], ["Pt", "1a", 0.9385, 0, 0.3754], ["Pt", "1b", 0.0622, 0.5, 0.1241], ["Pt", "1b", 0.3116, 0.5, 0.6248], ["Pt", "1b", 0.562, 0.5, 0.1241], ["Pt", "1b", 0.8136, 0.5, 0.6255], ["Ga", "1a", 0.1248, 0, 0.2497], ["Ga", "1a", 0.375, 0, 0.75], ["Ga", "1a", 0.625, 0, 0.2499], ["Ga", "1a", 0.8752, 0, 0.7503], ["Ga", "1b", 0.2499, 0.5, 0.9997], ["Ga", "1b", 0.5, 0.5, 0.5002], ["Ga", "1b", 0.75, 0.5, 0.9999], ["Ga", "1b", 1.0001, 0.5, 0.5001]], "relaxed_in": "r²SCAN", "starting_structure": "a calculated one from the Open Quantum Materials Database"}, "values": {"electron_mass_mₑ": 0.24, "electron_masses_by_direction_mₑ": {"normal to the ab plane": 0.19, "along b": 0.28, "along a": 0.28}, "electron_density_of_states_mass_mₑ": 0.32, "effective_density_of_conduction_states_at_300_K_per_cm3": 4.5e+18, "conduction_bottom_at": "zone-boundary point k = (0, 0.5, 0.5)", "distance_to_the_next_conduction_band_eV": 0.06, "hole_mass_mₑ": 0.38, "hole_masses_by_direction_mₑ": {"at 14° from the normal to the ab plane": 0.37, "at 14° from a": 0.38, "along b": 0.39}, "hole_density_of_states_mass_mₑ": 2.1, "effective_density_of_valence_states_at_300_K_per_cm3": 7.4e+19, "valence_top_at": "zone-boundary point k = (0, 0.5, 0)", "distance_to_the_next_valence_band_eV": 0.0}, "ground_state": {"method": "r²SCAN", "program": "dft", "energy_above_hull_meV_per_atom": 0, "magnetic_order": "none"}, "notes_on_the_results": {"notes": ["The valence band comes within 0.02 eV of its top at the zone-boundary point k = (0, 0.5, 0.5) too.", "The remaining notes are on the crystal's structure and ground state.", "The ground state's band edges weren't searched for again with spin–orbit coupling, so its gap with that may be too wide."]}, "run_times": {"this_property": ["r²SCAN single point with band energies, 6 runs (24 atoms, 60 k-points): from 40 s (bands at 39 k-points) to 4.3 min (bands at 254 k-points) on 16 vCPUs, summing to 17 min.", "BoltzTraP2, band interpolation and Boltzmann transport (24 atoms, 13 bands, 796 irreducible k-points): 34 s on 4 vCPUs (AMD EPYC).", "Together these used 4.5 vCPU-hours."]}}